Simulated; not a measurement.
{"material": "amorphous Al₃₆Si₃₄Y₃₀ oxynitride with 11% N", "nominal_atomic_percent": {"Al": 13.94, "N": 6.74, "O": 54.54, "Si": 13.16, "Y": 11.61}, "how_its_cells_were_made": "The learned potential PET-MAD-S 1.6 cooled 6 melts of about 99 atoms (starting temperature 3800 to 4400 K) at 83 to 97 K/ps, with its pressure corrected to DFT's, to 45% of their starting temperature, and then to 300 K in a few ps. VASP, in r²SCAN+rVV10 without spin, then relaxed each glass's atoms and volume at 0 K. Springs kept the hot anions from pairing. So fast a quench leaves more disorder than a real glass has, and the composition may really crystallise or unmix.", "cell": "Number 5 of 6. One cell's values scatter about the glass's.", "atoms_in_the_cell": {"Al": 14, "N": 6, "O": 56, "Si": 13, "Y": 12}, "structure": {"method": "A learned potential's quench, last relaxed in r²SCAN+rVV10 by our DFT code.", "cubic_cell_side_angstrom": 10.895, "positions_angstrom": {"Al": [[9.86, 5.64, 1.16], [1.63, 7.01, 0.15], [10.24, 4.64, 6.35], [8.1, 2.75, 7.89], [10.78, 0.42, 1.96], [5.52, 3.62, 9.81], [7.22, 7.99, 8.44], [7.09, 9.31, 4.38], [3.93, 4.94, 6.81], [10.43, 3.55, 3.39], [1.62, 6.91, 5.27], [7.89, 10.83, 1.75], [3.68, 2.48, 2.87], [5.3, 6.21, 9.22]], "N": [[9.48, 10.02, 2.14], [2.25, 5.31, 4.17], [8.43, 3.89, 6.35], [0.31, 3.59, 5.15], [7.05, 9.69, 7.64], [1.42, 0.41, 6.86]], "O": [[0.02, 5.04, 2.51], [6.87, 2.24, 4.41], [5.08, 5.41, 5.58], [8.46, 7.73, 6.75], [2.38, 8.86, 8.15], [2.32, 2.53, 3.99], [5.8, 8.25, 4.93], [4.69, 4.63, 8.35], [5.69, 2.67, 0.54], [7.23, 3.51, 9.2], [10.58, 0.58, 0.15], [8.5, 4.39, 1.04], [0.76, 10.65, 3.4], [8.74, 3.68, 3.73], [5.79, 7.56, 2.05], [7.38, 9.74, 0.47], [10.45, 4.6, 10.6], [8.77, 7.54, 9.34], [6.87, 5.67, 3.36], [8.01, 7.99, 3.58], [4.14, 2.44, 9.7], [1.15, 6.25, 9.46], [4.69, 0.14, 0.2], [0.0, 6.27, 5.97], [1.09, 8.6, 5.99], [6.75, 6.25, 8.02], [10.7, 2.17, 2.37], [3.18, 2.04, 1.29], [5.88, 5.23, 10.56], [7.96, 1.64, 1.52], [10.19, 5.08, 8.12], [8.58, 9.8, 5.22], [6.08, 10.8, 5.48], [2.9, 3.61, 6.29], [6.02, 7.83, 9.72], [0.83, 7.32, 3.58], [2.09, 0.19, 9.52], [4.65, 1.19, 3.52], [3.48, 9.79, 5.81], [0.31, 9.12, 9.61], [9.36, 1.5, 5.19], [9.84, 9.76, 7.54], [7.17, 1.49, 7.2], [2.36, 6.19, 1.58], [10.86, 7.11, 0.81], [6.77, 10.62, 3.18], [2.5, 8.6, 10.89], [9.46, 2.13, 8.83], [1.34, 3.45, 8.84], [4.54, 7.89, 7.13], [3.66, 6.86, 9.38], [4.71, 0.58, 7.66], [8.37, 6.85, 1.27], [3.33, 7.53, 4.69], [2.59, 6.31, 6.96], [4.69, 3.91, 2.9]], "Si": [[4.38, 1.69, 0.27], [6.18, 0.22, 7.18], [7.26, 7.01, 2.49], [6.03, 0.86, 4.17], [1.98, 3.83, 4.93], [2.04, 9.81, 6.56], [8.36, 2.74, 5.04], [3.24, 7.42, 7.98], [8.48, 9.41, 6.78], [4.33, 8.42, 5.58], [1.37, 5.97, 2.86], [0.49, 4.73, 9.24], [1.88, 9.53, 9.74]], "Y": [[2.97, 1.85, 8.02], [10.79, 0.47, 8.74], [10.53, 7.51, 7.87], [9.45, 2.49, 0.19], [7.14, 5.93, 5.85], [10.27, 8.96, 3.85], [5.35, 9.06, 0.41], [7.98, 5.47, 9.93], [6.86, 3.5, 2.25], [9.43, 8.8, 0.24], [4.51, 5.96, 3.43], [0.58, 1.23, 4.92]]}}, "density": {"method": "The volume that VASP's r²SCAN+rVV10 gave after the learned potential's quench.", "known_error": "It was 4% from the measured density (root mean square) in 45 oxide glasses and dense films.", "g_per_cm3": 3.58}, "thermal_conductivity": {"method": "Calculated by the harmonic theory of Allen and Feldman, in r²SCAN+rVV10 without spin, by our plane-wave PAW DFT code. That relaxed the cell's atoms again at its volume, to 0.003 eV/Å, and found its force constants by perturbation theory, at 500 eV and Γ. They were interpolated to 4×4×4 wavevectors, with the long-ranged forces of the Born charges. A mode's diffusivity sums its couplings to the others by the heat flux, and we gave that sum's delta function a Gaussian's standard deviation of 1.3 meV, which is four spacings of the lower half of the modes. The modes have Bose–Einstein statistics, and the structure is frozen at every temperature. Anharmonicity, the long free paths of sound waves, any electrons' heat and a film's interfaces are left out.", "known_error": "It usually reads low, and it failed its check on films. For about 55 bulk oxide glasses at room temperature, it gave a median 0.8 of the measured value, and 0.65 to 1.1 for eight in ten. About a quarter of those were measured as diffusivities, which we multiplied by our own heat capacities. For 19 oxide and nitride films the median was 0.8 too, but that range was 0.5 to 1.6, and it predicted the changes between one laboratory's films no better than assuming none. In–Zn and In–Ga–Zn oxides read 0.45 to 0.75, and no oxide of Hf or Zr could be checked. Other temperatures are nearly unchecked, and the cold values can be much lower still, as Si₃N₄'s was at 100 K.", "at_300_k_w_per_m_k": 0.808, "along_x_y_and_z_at_300_k_w_per_m_k": [0.745, 0.828, 0.85], "by_temperature_w_per_m_k": {"100 K": 0.378, "150 K": 0.541, "200 K": 0.659, "250 K": 0.745, "300 K": 0.808, "400 K": 0.889, "500 K": 0.937, "600 K": 0.967}}, "dielectric_response": {"method": "Perturbation theory in r²SCAN+rVV10 by our DFT code, on a shifted 2×2×2 mesh, with the ions' part from the harmonic modes at Γ. One soft mode can dominate that part in a cell.", "known_error": "These weren't themselves checked against measurements. In 356 oxide cells both constants were a median 2% above those of a method in VASP, whose static constant erred by about 25% against measured oxides. That one was 1.6 to 1.8 times too high for five of nine films with much La or Zr, and only 0.4 to 0.6 of the four highest measured constants, those of Nb₂O₅, SrTa₂O₆, LaLuO₃ and a bismuth borate.", "electronic_dielectric_constant": 3.08, "static_dielectric_constant": 9.23, "mean_born_charges_e": {"Al": 2.72, "N": -2.29, "O": -1.94, "Si": 3.14, "Y": 3.6}}, "run_times": ["r²SCAN+rVV10 relaxation, perturbation theory with a field and Allen–Feldman sums in our DFT code (101 atoms): 437 s on 16 vCPUs (AMD EPYC)."]}